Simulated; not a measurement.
{"formula": "KBr", "space_group": "Fm-3m", "property": "the elastic constants, and the bulk, shear and Young's moduli, in a hybrid", "method": {"name": "small strains in a hybrid, starting from the crystal as relaxed in HSEsol", "program": "dft", "run_in": "HSEsol", "as_run": ["The DFT code strained the relaxed crystal in HSEsol. Its stresses are corrected for a coarse k-mesh by runs of r²SCAN."], "in_general": "The crystal is strained slightly along each independent direction, in the hybrid that relaxed it and its own magnetic order. Each cell's atoms are relaxed on a coarse k-mesh, and r²SCAN's change of stress on a fine one corrects for that, except in a magnetic or correlated insulator, or where a strain nearly closes r²SCAN's gap. The moduli are Hill's means at 0 K. The DFT code relaxes the crystal and each strained cell's atoms, and gives the stresses. Our own scripts combine them and fit the constants."}, "notes": ["The DFT code strained the relaxed crystal in HSEsol. Its stresses are corrected for a coarse k-mesh by runs of r²SCAN."], "values": {"bulk_modulus_in_GPa": 16, "shear_modulus_in_GPa": 8, "Young's_modulus_in_GPa": 22}, "structure": {"cell": {"a": 6.55}, "sites": [["K", "4a", 0, 0, 0], ["Br", "4b", 0.5, 0.5, 0.5]], "relaxed_in": "HSEsol", "starting_structure": "a measured one from the Crystallography Open Database"}, "notes_on_the_results": {"notes": ["Elastic constants in GPa (atoms relaxed under strains of about 1%): C₁₁ = 37.8, C₁₂ = 4.9, C₄₄ = 5.3.", "A polycrystal, by Hill's mean: bulk modulus 15.8 GPa, shear modulus 8.5 GPa, Young's modulus 21.6 GPa, Poisson's ratio 0.27.", "Held at the hybrid's lattice and not its own, and with its atoms relaxed, r²SCAN gives a bulk modulus of 18.2 GPa and a shear modulus of 9.1 GPa."]}, "run_times": {"this_calculation": ["r²SCAN relaxation in a fixed cell for the elastic constants, 3 runs (2 atoms, 7×7×7 k-mesh, 1 step): 2 to 3 s each on 4 vCPUs (AMD EPYC), summing to 8 s.", "HSEsol relaxation in a fixed cell for the elastic constants, 2 runs (2 atoms, 4×4×4 k-mesh, 1 step): 3 s each on 16 vCPUs (AMD EPYC).", "r²SCAN single point for the elastic constants, 4 runs (2 atoms): from 1 s (4×4×4 k-mesh) to 1 s (7×7×7 k-mesh) on 4 vCPUs (AMD EPYC), summing to 4 s.", "Together these used 2.4 vCPU-minutes."]}}